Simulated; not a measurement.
{"formula": "RaH2Cl4", "space_group": "Fddd", "property": "refractive index and optical absorption", "method": {"name": "r²SCAN+rVV10 by independent particles, moved to HSE06's gap, without excitons, local fields, phonons or spin–orbit coupling", "program": "dft", "known_error": "In our tests on 54 crystals with direct gaps over 1.2 eV, it missed the refractive index measured below the gap by 3% on average, while Abbe numbers were about a quarter too high, and absorption near the edge was often only half the measured."}, "notes": ["The onsets rest on HSE06's gap, which is too narrow in such halides, and leave out excitons, which lower a real edge and so take back part of that error. In our tests on five, that gap lay from 1.5 eV under the measured edge of absorption to 0.3 above it.", "The remaining notes are on the crystal's structure and ground state.", "Nearly all the compounds of Ra from which the hull is built are copies of like elements' compounds, so a missing competing phase is likelier than usual.", "The gap of a halide in r²SCAN+rVV10 is typically 25 to 35% too narrow, by our tests."], "structure": {"origin_choice": 2, "cell": {"a": 7.266, "b": 14.154, "c": 14.35}, "sites": [["Ra", "8a", 0.125, 0.125, 0.125], ["H", "16g", 0.125, 0.125, 0.5106], ["Cl", "32h", 0.0204, 0.295, 0.9857]], "relaxed_in": "r²SCAN+rVV10", "starting_structure": "a guess, made by putting other elements into another crystal's structure, with its cell estimated from like compounds, by learned potentials and a fit to DFT's volumes"}, "values": {"refractive_index_at_long_wavelengths": 1.67, "electronic_permittivity": 2.79, "refractive_index_at_589_nm": 1.69, "refractive_index_at_589_nm_by_polarisation": {"along a": 1.73, "along b": 1.74, "along c": 1.6}, "birefringence_at_long_wavelengths": 0.134, "birefringence_at_589_nm": 0.143, "abbe_number": 45, "onset_of_direct_absorption_at_1_per_μm_eV": 6.93, "onset_above_band_gap_eV": 0.08, "onset_of_direct_absorption_at_10_per_μm_eV": 7.25, "direct_absorption_at_589_nm_per_μm": 0, "efficiency_of_an_ideal_solar_cell_0.5_μm_thick_by_direct_absorption_percent": 0.0}, "ground_state": {"method": "r²SCAN+rVV10", "program": "dft", "energy_above_hull_meV_per_atom": 59, "magnetic_order": "none"}, "notes_on_the_results": {"notes": ["Every transition is moved up by 0.76 eV, which makes the least direct gap 6.85 eV, as in HSE06. That is also its band gap.", "The transition across r²SCAN+rVV10's least direct gap, at Γ, is allowed: its Kane energy 2|p|²/m is 2.14 eV, as a mean over polarisations (6.4 along a, 0.00 along b and 0.00 along c).", "Some polarisation reaches 1 per μm at 6.86 eV, and at 7.19 eV all of them do, a spread of 0.33 eV. By axis, it is first reached at 6.86 eV along a, 7.03 eV along b and 7.19 eV along c.", "Up to 14 eV, the mean ε₂, smoothed by 0.1 eV, has peaks of 4.2 at 8.3 eV, 4.7 at 9.4 eV and 3.1 at 11.8 eV."]}, "run_times": {"this_property": ["HSE06 single point with band energies (14 atoms, 3×3×3 k-mesh, bands at 6 k-points): 20 s on 16 vCPUs (Intel Xeon).", "r²SCAN+rVV10 single point with independent-particle optics, 2 runs (14 atoms, 45 k-points): 37 s (1 k-point for the optics, 52 empty bands) and 4.0 min (82 empty bands, k·p interpolation between the k-points) on 4 vCPUs (Intel Xeon).", "Together these used 24 vCPU-minutes."]}}